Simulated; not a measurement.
{"material": "amorphous Zn₀.₉Al₀.₁O₀.₇₆N₀.₁₉ on Si", "family": "amorphous insulators on silicon, germanium and other cubic channels", "design": {"channel": "Si", "host": "Zn", "guest": "Al", "share": 0.1, "nitrogen": 0.2}, "what": "one periodic stack of amorphous Zn₀.₉Al₀.₁O₀.₇₆N₀.₁₉ and Si(001), with two interfaces", "formula": "Al8Zn72N18O73Si88", "method": "A stack is periodic, with two abrupt interfaces on Si(001), and has no native oxide, interlayer, hydrogen or fixed charge. The insulator has just enough extra anions to take the electrons of the faces' cut bonds. The insulator was melted and quenched between the faces by the learned potential PET-MAD, with every mass set to 25 u, under restraints that keep the channel whole, its back bonds free of anions, the anions apart and the film unpolarised. Then r²SCAN relaxed it for up to about eight steps at one k-point, with the channel's inner planes held, and lined up the two sides by the potentials at their atoms. The insulator's edges are medians over 6 cells of the glass alone, which PET-MAD quenched and r²SCAN relaxed. They are from PBE0 with 1/ε∞ of exact exchange, in one snapshot of PET-MAD's zero-point and 300 K vibrations. The channel's edges are HSE06's at r²SCAN's lattice, with the valence edge raised as spin–orbit coupling raises r²SCAN's. The code is our DFT code, but for the channel's lattice and spin–orbit shift and the glass's ε∞, which are VASP's.", "check_against_measurements": {"summary": "This method failed its check, against internal photoemission from one group on 12 channels and photoemission from seven groups on silicon. Between channels, a change in the insulator's conduction edge over the channel's valence edge was 0.68 eV off (root mean square), where 0.5 was allowed and predicting no change gives 0.70. A change of insulator was 0.69 eV off for electrons, against 0.64, and 0.87 for holes, against 0.92. Without silica, both were about twice as far off as predicting no change. Against internal photoemission, the conduction edges of insulators other than silica lay 0.5 eV too low on silicon, on average, and 0.5 eV too high on germanium. Barriers for holes were 0.7 eV too high on average, and Al₂O₃'s and HfO₂'s on silicon 0.9 to 2.3 eV too high. Nine of the alloy channels weren't compared, SiGe among them. The channel's gap, which the barrier for electrons subtracts, is unchecked, as are the density, the permittivity and the bonds.", "properties": {}}, "caveats": ["The potential feels no long-range field, and it sets where the ions near the interface end up, and so the interface's dipole. Melting eight pairs again in r²SCAN moved their mean barriers by up to 0.7 eV, and the standard errors leave that out.", "A stack has a gap if r²SCAN gives it over 0.3 eV at its one k-point. The others are averaged in, and the mean is unsound if they are the majority.", "By our own rule, a cell is partly crystallised if its cations' strongest Bragg peak is over half a perfect crystal's. Glassy ones have 0.15 to 0.4 of it, and some lie between.", "The hybrid's gaps of these glasses can miss those of real films by about 2 eV either way. Silica's is 9.9 eV against a measured 8.9 (Afanas'ev and Stesmans, 2000)."], "this_stack": {"electron_barrier_ev": -0.174, "hole_barrier_ev": 1.517, "r2scan_gap_at_one_k_point_ev": 0.341}, "mean_of_all_stacks": {"electron_barrier_ev": null, "hole_barrier_ev": null, "percent_with_a_gap": 30.0}, "partly_crystallised": false, "strongest_bragg_peak_of_the_cations": 0.199, "mean_atom_of_the_channel_faces": {"bonds_to_insulator_anions": 2.0, "bonds_to_insulator_cations": 0.062, "bonds_along_the_face": 0.0, "share_with_under_four_bonds": 0.0}, "largest_force_left_ev_angstrom": 0.028, "quench_ps": 15.6, "structure_from_learned_potential": {"lattice_angstrom": [[10.88, 0.0, 0.0], [0.0, 10.88, 0.0], [0.0, 0.0, 34.342]], "sites_fractional": [["Si", 0.9709, 0.9871, 0.4005], ["Si", 0.268, 0.2681, 0.3985], ["Si", 0.9734, 0.4766, 0.3988], ["Si", 0.2731, 0.7661, 0.396], ["Si", 0.4819, 0.9829, 0.4026], ["Si", 0.7722, 0.2618, 0.3961], ["Si", 0.4782, 0.4727, 0.392], ["Si", 0.767, 0.7732, 0.3947], ["Si", 0.1228, 0.3752, 0.359], ["Si", 0.3756, 0.1238, 0.3599], ["Si", 0.1217, 0.8782, 0.3604], ["Si", 0.3737, 0.6226, 0.3545], ["Si", 0.6263, 0.3659, 0.3563], ["Si", 0.8755, 0.1229, 0.3551], ["Si", 0.6225, 0.8818, 0.3574], ["Si", 0.8742, 0.6235, 0.358], ["Si", 0.0021, 0.2499, 0.3174], ["Si", 0.2483, 0.9999, 0.3191], ["Si", 0.0013, 0.7504, 0.3187], ["Si", 0.2454, 0.498, 0.317], ["Si", 0.4981, 0.245, 0.3174], ["Si", 0.7481, 0.0011, 0.3165], ["Si", 0.5018, 0.7512, 0.3172], ["Si", 0.7482, 0.4994, 0.3177], ["Si", 0.125, 0.125, 0.2772], ["Si", 0.375, 0.375, 0.2772], ["Si", 0.125, 0.625, 0.2772], ["Si", 0.375, 0.875, 0.2772], ["Si", 0.625, 0.125, 0.2772], ["Si", 0.875, 0.375, 0.2772], ["Si", 0.625, 0.625, 0.2772], ["Si", 0.875, 0.875, 0.2772], ["Si", 0.0, 0.0, 0.2376], ["Si", 0.25, 0.25, 0.2376], ["Si", 0.0, 0.5, 0.2376], ["Si", 0.25, 0.75, 0.2376], ["Si", 0.5, 0.0, 0.2376], ["Si", 0.75, 0.25, 0.2376], ["Si", 0.5, 0.5, 0.2376], ["Si", 0.75, 0.75, 0.2376], ["Si", 0.125, 0.375, 0.198], ["Si", 0.375, 0.125, 0.198], ["Si", 0.125, 0.875, 0.198], ["Si", 0.375, 0.625, 0.198], ["Si", 0.625, 0.375, 0.198], ["Si", 0.875, 0.125, 0.198], ["Si", 0.625, 0.875, 0.198], ["Si", 0.875, 0.625, 0.198], ["Si", 0.0, 0.25, 0.1584], ["Si", 0.25, 0.0, 0.1584], ["Si", 0.0, 0.75, 0.1584], ["Si", 0.25, 0.5, 0.1584], ["Si", 0.5, 0.25, 0.1584], ["Si", 0.75, 0.0, 0.1584], ["Si", 0.5, 0.75, 0.1584], ["Si", 0.75, 0.5, 0.1584], ["Si", 0.125, 0.125, 0.1188], ["Si", 0.375, 0.375, 0.1188], ["Si", 0.125, 0.625, 0.1188], ["Si", 0.375, 0.875, 0.1188], ["Si", 0.625, 0.125, 0.1188], ["Si", 0.875, 0.375, 0.1188], ["Si", 0.625, 0.625, 0.1188], ["Si", 0.875, 0.875, 0.1188], ["Si", 0.9962, 0.0009, 0.0757], ["Si", 0.2504, 0.2455, 0.0808], ["Si", 0.0055, 0.4992, 0.0786], ["Si", 0.2462, 0.7496, 0.0764], ["Si", 0.5042, 0.9931, 0.0808], ["Si", 0.753, 0.2505, 0.079], ["Si", 0.5037, 0.5026, 0.0801], ["Si", 0.7543, 0.7525, 0.076], ["Si", 0.131, 0.3686, 0.0403], ["Si", 0.3734, 0.1135, 0.0442], ["Si", 0.1219, 0.878, 0.0339], ["Si", 0.3811, 0.6211, 0.0387], ["Si", 0.64, 0.3899, 0.0412], ["Si", 0.8674, 0.1288, 0.0348], ["Si", 0.6258, 0.8835, 0.036], ["Si", 0.8919, 0.629, 0.0374], ["Si", 0.9866, 0.2724, 0.9992], ["Si", 0.278, 0.98, 0.9971], ["Si", 0.9936, 0.7615, 0.9898], ["Si", 0.2959, 0.452, 0.0041], ["Si", 0.5021, 0.2525, 0.0148], ["Si", 0.6973, 0.0539, 0.994], ["Si", 0.4851, 0.7657, 0.9982], ["Si", 0.7908, 0.4886, 0.9974], ["Zn", 0.4678, 0.2474, 0.647], ["O", 0.1219, 0.6875, 0.8484], ["O", 0.8543, 0.3367, 0.8079], ["Zn", 0.5833, 0.8431, 0.4618], ["Zn", 0.3129, 0.3244, 0.7176], ["O", 0.7718, 0.7439, 0.6406], ["O", 0.3443, 0.9795, 0.732], ["Zn", 0.1416, 0.8886, 0.6372], ["O", 0.8638, 0.596, 0.8574], ["O", 0.2876, 0.8789, 0.603], ["Zn", 0.402, 0.2128, 0.5552], ["Zn", 0.9464, 0.7936, 0.773], ["Al", 0.4905, 0.5005, 0.8462], ["O", 0.7654, 0.5473, 0.7147], ["Al", 0.7541, 0.3744, 0.6065], ["Zn", 0.164, 0.5732, 0.7729], ["O", 0.4217, 0.7593, 0.8259], ["N", 0.8311, 0.8124, 0.7313], ["Zn", 0.4068, 0.0261, 0.9211], ["O", 0.1538, 0.7006, 0.521], ["O", 0.9401, 0.2718, 0.5046], ["Al", 0.8423, 0.2357, 0.5475], ["N", 0.2542, 0.0225, 0.9495], ["O", 0.7326, 0.8406, 0.9003], ["Zn", 0.6625, 0.5879, 0.4649], ["O", 0.5438, 0.1347, 0.9013], ["N", 0.8478, 0.032, 0.6547], ["N", 0.4179, 0.6236, 0.5736], ["O", 0.8997, 0.1023, 0.7435], ["O", 0.5093, 0.9176, 0.8876], ["N", 0.2365, 0.982, 0.5048], ["O", 0.7714, 0.0673, 0.8631], ["Zn", 0.1455, 0.8948, 0.9197], ["O", 0.7996, 0.375, 0.6563], ["Zn", 0.2329, 0.0756, 0.6963], ["Al", 0.4304, 0.6888, 0.7781], ["Zn", 0.8416, 0.2676, 0.7572], ["Zn", 0.9776, 0.3677, 0.6694], ["Zn", 0.9369, 0.363, 0.9267], ["N", 0.8695, 0.3698, 0.4119], ["O", 0.0668, 0.4692, 0.9034], ["Zn", 0.1963, 0.1102, 0.8527], ["Zn", 0.436, 0.2173, 0.8591], ["N", 0.9952, 0.0499, 0.4439], ["Zn", 0.2921, 0.5952, 0.5369], ["O", 0.0112, 0.5228, 0.443], ["O", 0.0443, 0.8751, 0.5875], ["O", 0.3431, 0.5106, 0.8689], ["Zn", 0.3409, 0.7085, 0.6149], ["Zn", 0.1753, 0.3959, 0.86], ["O", 0.2372, 0.264, 0.5351], ["O", 0.7272, 0.1885, 0.435], ["O", 0.7414, 0.5603, 0.9579], ["Zn", 0.9139, 0.0084, 0.6014], ["Zn", 0.7995, 0.249, 0.8512], ["Zn", 0.898, 0.7535, 0.6825], ["Zn", 0.9397, 0.4895, 0.8152], ["N", 0.0626, 0.7353, 0.9442], ["Zn", 0.6514, 0.0675, 0.5591], ["O", 0.7255, 0.6951, 0.5419], ["O", 0.5217, 0.7045, 0.4893], ["N", 0.7865, 0.3328, 0.8995], ["Zn", 0.875, 0.9395, 0.9352], ["Zn", 0.2217, 0.8273, 0.4808], ["Zn", 0.3936, 0.618, 0.4595], ["Zn", 0.5783, 0.1817, 0.7283], ["O", 0.7043, 0.7358, 0.4361], ["O", 0.6094, 0.0206, 0.7409], ["O", 0.9939, 0.9814, 0.9005], ["Zn", 0.1857, 0.1772, 0.9312], ["O", 0.958, 0.3788, 0.7263], ["O", 0.372, 0.3752, 0.4069], ["N", 0.2612, 0.253, 0.8855], ["Zn", 0.7417, 0.4929, 0.8841], ["Zn", 0.7796, 0.5297, 0.5437], ["O", 0.3902, 0.3361, 0.9964], ["O", 0.7428, 0.9447, 0.5865], ["Zn", 0.475, 0.4678, 0.5927], ["O", 0.5258, 0.5339, 0.432], ["O", 0.748, 0.4711, 0.4932], ["N", 0.4043, 0.3136, 0.6011], ["O", 0.8719, 0.3968, 0.5711], ["Zn", 0.4982, 0.9045, 0.7144], ["Zn", 0.5448, 0.3758, 0.781], ["O", 0.1767, 0.1761, 0.7506], ["Zn", 0.1067, 0.3359, 0.7595], ["O", 0.0425, 0.2236, 0.9576], ["O", 0.6766, 0.3342, 0.7428], ["Zn", 0.9677, 0.016, 0.6942], ["Al", 0.923, 0.5416, 0.7267], ["O", 0.5123, 0.3919, 0.9313], ["Zn", 0.4448, 0.6328, 0.6958], ["O", 0.9751, 0.606, 0.7712], ["Zn", 0.3466, 0.3854, 0.9154], ["O", 0.5913, 0.1642, 0.9867], ["Zn", 0.0836, 0.2098, 0.5381], ["O", 0.7386, 0.1454, 0.5158], ["O", 0.3059, 0.2183, 0.6726], ["Al", 0.9235, 0.0105, 0.8548], ["Zn", 0.6699, 0.6051, 0.6444], ["Zn", 0.1164, 0.8528, 0.8296], ["O", 0.3794, 0.8694, 0.9908], ["O", 0.4349, 0.2624, 0.7525], ["O", 0.5948, 0.5904, 0.8748], ["Zn", 0.0198, 0.5043, 0.5946], ["N", 0.2463, 0.7096, 0.4411], ["O", 0.8722, 0.8736, 0.4053], ["Zn", 0.6897, 0.7068, 0.733], ["Zn", 0.8856, 0.3974, 0.4682], ["Zn", 0.7027, 0.9271, 0.6461], ["N", 0.5435, 0.7179, 0.9549], ["O", 0.5383, 0.3465, 0.8386], ["O", 0.3028, 0.6517, 0.6646], ["Zn", 0.1473, 0.0786, 0.4665], ["Zn", 0.3461, 0.1121, 0.7697], ["N", 0.524, 0.0035, 0.451], ["O", 0.9128, 0.869, 0.8286], ["O", 0.0309, 0.105, 0.8309], ["Zn", 0.31, 0.321, 0.486], ["Zn", 0.3929, 0.9248, 0.8412], ["Zn", 0.6039, 0.1643, 0.4737], ["Zn", 0.7713, 0.9738, 0.739], ["O", 0.5605, 0.5051, 0.6744], ["Zn", 0.4464, 0.9628, 0.6095], ["O", 0.3642, 0.0906, 0.8246], ["Zn", 0.553, 0.7499, 0.8959], ["O", 0.5303, 0.9264, 0.6556], ["O", 0.4766, 0.0439, 0.5616], ["Zn", 0.7231, 0.7433, 0.9572], ["O", 0.2255, 0.929, 0.8683], ["O", 0.8611, 0.8334, 0.9796], ["O", 0.2907, 0.4982, 0.4898], ["N", 0.5194, 0.7337, 0.7349], ["O", 0.2745, 0.7017, 0.7626], ["Zn", 0.749, 0.1712, 0.6505], ["Zn", 0.5514, 0.6841, 0.5439], ["Zn", 0.6368, 0.275, 0.9207], ["O", 0.7229, 0.2247, 0.5905], ["Zn", 0.8123, 0.7619, 0.8577], ["O", 0.2323, 0.2224, 0.4424], ["Zn", 0.0384, 0.7029, 0.5656], ["O", 0.4802, 0.5419, 0.7959], ["Zn", 0.1428, 0.5902, 0.4693], ["Al", 0.6804, 0.4111, 0.696], ["O", 0.1174, 0.4331, 0.8084], ["Zn", 0.212, 0.8491, 0.7342], ["Zn", 0.1411, 0.5814, 0.944], ["O", 0.7213, 0.0252, 0.9473], ["Zn", 0.5538, 0.546, 0.9461], ["O", 0.2712, 0.4866, 0.9584], ["Zn", 0.8683, 0.1326, 0.4713], ["Zn", 0.1668, 0.5415, 0.6752], ["O", 0.6571, 0.4979, 0.597], ["Zn", 0.4007, 0.0386, 0.4939], ["O", 0.21, 0.4602, 0.7268], ["N", 0.896, 0.3871, 0.9833], ["Zn", 0.7848, 0.7764, 0.5848], ["N", 0.1225, 0.9345, 0.6889], ["O", 0.6118, 0.2506, 0.6759], ["O", 0.0023, 0.6126, 0.6879], ["O", 0.4547, 0.2155, 0.4989], ["Al", 0.655, 0.005, 0.8959], ["Zn", 0.2437, 0.3299, 0.6217], ["O", 0.3783, 0.8728, 0.4031], ["Zn", 0.1912, 0.9268, 0.5557], ["Zn", 0.0495, 0.0716, 0.7746], ["Zn", 0.2897, 0.6673, 0.8494], ["Zn", 0.0111, 0.6359, 0.8879], ["N", 0.1035, 0.4165, 0.6354], ["O", 0.0962, 0.8962, 0.7762], ["O", 0.9589, 0.1397, 0.5677]]}, "structure_after_r2scan": {"lattice_angstrom": [[10.88, 0.0, 0.0], [0.0, 10.88, 0.0], [0.0, 0.0, 34.342]], "sites_fractional": [["Si", 0.9717, 0.9878, 0.4003], ["Si", 0.2706, 0.2716, 0.3991], ["Si", 0.9758, 0.4784, 0.3997], ["Si", 0.2734, 0.7675, 0.397], ["Si", 0.4808, 0.9842, 0.4041], ["Si", 0.7721, 0.2634, 0.3967], ["Si", 0.48, 0.4772, 0.3931], ["Si", 0.7657, 0.7756, 0.3963], ["Si", 0.124, 0.3763, 0.3593], ["Si", 0.3771, 0.1256, 0.3604], ["Si", 0.1219, 0.8782, 0.3597], ["Si", 0.3738, 0.6245, 0.3546], ["Si", 0.6268, 0.3695, 0.3562], ["Si", 0.8756, 0.1244, 0.3546], ["Si", 0.6214, 0.8831, 0.3582], ["Si", 0.8736, 0.6253, 0.359], ["Si", 0.003, 0.2512, 0.3178], ["Si", 0.2498, 0.0012, 0.3195], ["Si", 0.0003, 0.7501, 0.3188], ["Si", 0.2463, 0.4985, 0.3173], ["Si", 0.4991, 0.2464, 0.3178], ["Si", 0.7479, 0.0006, 0.3169], ["Si", 0.5023, 0.7524, 0.3177], ["Si", 0.7503, 0.5009, 0.3182], ["Si", 0.125, 0.125, 0.2772], ["Si", 0.375, 0.375, 0.2772], ["Si", 0.125, 0.625, 0.2772], ["Si", 0.375, 0.875, 0.2772], ["Si", 0.625, 0.125, 0.2772], ["Si", 0.875, 0.375, 0.2772], ["Si", 0.625, 0.625, 0.2772], ["Si", 0.875, 0.875, 0.2772], ["Si", 0.0, 0.0, 0.2376], ["Si", 0.25, 0.25, 0.2376], ["Si", 0.0, 0.5, 0.2376], ["Si", 0.25, 0.75, 0.2376], ["Si", 0.5, 0.0, 0.2376], ["Si", 0.75, 0.25, 0.2376], ["Si", 0.5, 0.5, 0.2376], ["Si", 0.75, 0.75, 0.2376], ["Si", 0.125, 0.375, 0.198], ["Si", 0.375, 0.125, 0.198], ["Si", 0.125, 0.875, 0.198], ["Si", 0.375, 0.625, 0.198], ["Si", 0.625, 0.375, 0.198], ["Si", 0.875, 0.125, 0.198], ["Si", 0.625, 0.875, 0.198], ["Si", 0.875, 0.625, 0.198], ["Si", 0.0, 0.25, 0.1584], ["Si", 0.25, 0.0, 0.1584], ["Si", 0.0, 0.75, 0.1584], ["Si", 0.25, 0.5, 0.1584], ["Si", 0.5, 0.25, 0.1584], ["Si", 0.75, 0.0, 0.1584], ["Si", 0.5, 0.75, 0.1584], ["Si", 0.75, 0.5, 0.1584], ["Si", 0.125, 0.125, 0.1188], ["Si", 0.375, 0.375, 0.1188], ["Si", 0.125, 0.625, 0.1188], ["Si", 0.375, 0.875, 0.1188], ["Si", 0.625, 0.125, 0.1188], ["Si", 0.875, 0.375, 0.1188], ["Si", 0.625, 0.625, 0.1188], ["Si", 0.875, 0.875, 0.1188], ["Si", 0.9944, 0.0008, 0.0755], ["Si", 0.2502, 0.2452, 0.0808], ["Si", 0.0048, 0.4983, 0.0787], ["Si", 0.2447, 0.7496, 0.0767], ["Si", 0.5025, 0.9939, 0.0808], ["Si", 0.7522, 0.2506, 0.0791], ["Si", 0.5032, 0.5025, 0.0801], ["Si", 0.7536, 0.7535, 0.0762], ["Si", 0.1281, 0.3656, 0.0402], ["Si", 0.3695, 0.1109, 0.0437], ["Si", 0.118, 0.8748, 0.0337], ["Si", 0.377, 0.6199, 0.0393], ["Si", 0.6384, 0.389, 0.0411], ["Si", 0.8642, 0.1276, 0.0343], ["Si", 0.6223, 0.8819, 0.0361], ["Si", 0.8874, 0.6265, 0.0377], ["Si", 0.9838, 0.2705, 0.9989], ["Si", 0.2736, 0.9759, 0.9969], ["Si", 0.9877, 0.7563, 0.9899], ["Si", 0.2918, 0.4508, 0.0043], ["Si", 0.4994, 0.2515, 0.0158], ["Si", 0.6913, 0.0526, 0.9944], ["Si", 0.4803, 0.7632, 0.9993], ["Si", 0.7879, 0.4868, 0.9974], ["Zn", 0.4397, 0.2317, 0.6477], ["O", 0.1087, 0.6804, 0.8476], ["O", 0.8348, 0.3288, 0.8083], ["Zn", 0.5812, 0.8458, 0.4652], ["Zn", 0.282, 0.3048, 0.716], ["O", 0.7843, 0.7516, 0.6425], ["O", 0.3192, 0.9678, 0.7295], ["Zn", 0.1246, 0.8822, 0.636], ["O", 0.8508, 0.5872, 0.8595], ["O", 0.273, 0.8849, 0.6035], ["Zn", 0.4037, 0.2287, 0.5566], ["Zn", 0.9261, 0.7852, 0.7755], ["Al", 0.4776, 0.4948, 0.8452], ["O", 0.7466, 0.5448, 0.7084], ["Al", 0.7506, 0.3725, 0.6053], ["Zn", 0.1433, 0.5627, 0.7728], ["O", 0.4012, 0.7552, 0.8227], ["N", 0.8182, 0.8099, 0.7319], ["Zn", 0.396, 0.0176, 0.9204], ["O", 0.1595, 0.6995, 0.5221], ["O", 0.9388, 0.2692, 0.504], ["Al", 0.8385, 0.2336, 0.5464], ["N", 0.2449, 0.0159, 0.9493], ["O", 0.7226, 0.8334, 0.9021], ["Zn", 0.6628, 0.5939, 0.4678], ["O", 0.5314, 0.1249, 0.901], ["N", 0.8348, 0.0354, 0.6541], ["N", 0.4229, 0.6258, 0.5779], ["O", 0.8768, 0.0996, 0.7455], ["O", 0.4987, 0.9064, 0.8873], ["N", 0.2322, 0.9852, 0.5059], ["O", 0.7588, 0.0586, 0.8636], ["Zn", 0.1367, 0.8868, 0.9203], ["O", 0.7857, 0.3617, 0.6558], ["Zn", 0.2026, 0.0584, 0.6957], ["Al", 0.411, 0.6807, 0.776], ["Zn", 0.8168, 0.2674, 0.757], ["Zn", 0.9657, 0.3619, 0.6698], ["Zn", 0.925, 0.3563, 0.9263], ["N", 0.8705, 0.3716, 0.4111], ["O", 0.0569, 0.4619, 0.9031], ["Zn", 0.1853, 0.1023, 0.853], ["Zn", 0.4237, 0.2104, 0.8585], ["N", 0.9972, 0.0542, 0.4428], ["Zn", 0.3014, 0.5942, 0.5396], ["O", 0.0158, 0.5214, 0.4438], ["O", 0.0304, 0.8709, 0.5857], ["O", 0.3306, 0.5044, 0.8683], ["Zn", 0.3346, 0.7163, 0.6156], ["Zn", 0.1634, 0.3895, 0.8598], ["O", 0.2345, 0.2682, 0.5358], ["O", 0.7249, 0.1896, 0.4348], ["O", 0.7359, 0.5542, 0.9575], ["Zn", 0.9022, 0.0121, 0.6015], ["Zn", 0.7811, 0.2416, 0.8521], ["Zn", 0.9217, 0.7765, 0.6855], ["Zn", 0.9205, 0.4818, 0.8165], ["N", 0.0536, 0.7275, 0.9441], ["Zn", 0.6463, 0.067, 0.5588], ["O", 0.7317, 0.6999, 0.5432], ["O", 0.5244, 0.7054, 0.4929], ["N", 0.7721, 0.3241, 0.9008], ["Zn", 0.8655, 0.9362, 0.9362], ["Zn", 0.2228, 0.8302, 0.4819], ["Zn", 0.3969, 0.6225, 0.4618], ["Zn", 0.559, 0.1773, 0.7269], ["O", 0.7051, 0.7417, 0.4381], ["O", 0.5871, 0.0152, 0.7391], ["O", 0.9843, 0.975, 0.9011], ["Zn", 0.1761, 0.1702, 0.9307], ["O", 0.9354, 0.3759, 0.7257], ["O", 0.375, 0.3782, 0.4072], ["N", 0.2514, 0.2465, 0.8848], ["Zn", 0.7246, 0.485, 0.8862], ["Zn", 0.7863, 0.5347, 0.5448], ["O", 0.3897, 0.3379, 0.9971], ["O", 0.7338, 0.9425, 0.5861], ["Zn", 0.4838, 0.4794, 0.6063], ["O", 0.5283, 0.5405, 0.4325], ["O", 0.752, 0.4754, 0.494], ["N", 0.3981, 0.3244, 0.6032], ["O", 0.8702, 0.392, 0.5704], ["Zn", 0.4774, 0.8975, 0.7123], ["Zn", 0.5169, 0.3689, 0.779], ["O", 0.1534, 0.1666, 0.7486], ["Zn", 0.0822, 0.3277, 0.7596], ["O", 0.034, 0.2184, 0.9571], ["O", 0.6536, 0.3342, 0.7407], ["Zn", 0.9438, 0.0214, 0.6967], ["Al", 0.9021, 0.5401, 0.7254], ["O", 0.5041, 0.3872, 0.9296], ["Zn", 0.4318, 0.6275, 0.6929], ["O", 0.9508, 0.5972, 0.7715], ["Zn", 0.3365, 0.3799, 0.9151], ["O", 0.5886, 0.1662, 0.9861], ["Zn", 0.0812, 0.212, 0.5391], ["O", 0.7378, 0.1396, 0.5145], ["O", 0.2793, 0.1977, 0.6707], ["Al", 0.9111, 0.0029, 0.856], ["Zn", 0.6924, 0.6061, 0.6496], ["Zn", 0.104, 0.8466, 0.8297], ["O", 0.3771, 0.8679, 0.9897], ["O", 0.4122, 0.2519, 0.7503], ["O", 0.5827, 0.5865, 0.8728], ["Zn", 0.0123, 0.5, 0.5936], ["N", 0.2485, 0.7119, 0.4422], ["O", 0.8725, 0.8761, 0.4047], ["Zn", 0.6748, 0.7101, 0.731], ["Zn", 0.886, 0.3974, 0.4688], ["Zn", 0.6948, 0.9207, 0.6456], ["N", 0.5373, 0.7081, 0.9566], ["O", 0.5219, 0.3402, 0.8365], ["O", 0.2856, 0.6518, 0.6639], ["Zn", 0.1481, 0.0834, 0.4671], ["Zn", 0.3264, 0.0999, 0.7682], ["N", 0.5187, 0.0044, 0.4526], ["O", 0.899, 0.8603, 0.8302], ["O", 0.0189, 0.0956, 0.8315], ["Zn", 0.3107, 0.3248, 0.4872], ["Zn", 0.3816, 0.9177, 0.8412], ["Zn", 0.6013, 0.1636, 0.474], ["Zn", 0.7493, 0.9671, 0.7411], ["O", 0.5468, 0.505, 0.6683], ["Zn", 0.4375, 0.9615, 0.6077], ["O", 0.3504, 0.0827, 0.8231], ["Zn", 0.5417, 0.7396, 0.8986], ["O", 0.5195, 0.916, 0.6536], ["O", 0.4692, 0.0487, 0.5606], ["Zn", 0.7171, 0.737, 0.9577], ["O", 0.2144, 0.921, 0.8682], ["O", 0.8554, 0.8285, 0.98], ["O", 0.2957, 0.501, 0.4916], ["N", 0.5028, 0.7267, 0.7331], ["O", 0.2549, 0.6882, 0.76], ["Zn", 0.7315, 0.1705, 0.6502], ["Zn", 0.5589, 0.6846, 0.5489], ["Zn", 0.6256, 0.2614, 0.9238], ["O", 0.7151, 0.2254, 0.5877], ["Zn", 0.798, 0.7523, 0.8593], ["O", 0.2336, 0.2271, 0.4429], ["Zn", 0.0383, 0.6973, 0.5642], ["O", 0.4607, 0.5353, 0.7947], ["Zn", 0.1468, 0.5906, 0.4709], ["Al", 0.6584, 0.4037, 0.6928], ["O", 0.0986, 0.424, 0.8083], ["Zn", 0.1892, 0.8346, 0.7338], ["Zn", 0.1254, 0.5684, 0.9453], ["O", 0.7112, 0.0204, 0.9477], ["Zn", 0.5452, 0.5357, 0.9492], ["O", 0.2647, 0.4831, 0.9585], ["Zn", 0.8668, 0.1282, 0.4713], ["Zn", 0.1522, 0.5399, 0.6762], ["O", 0.6684, 0.5074, 0.5992], ["Zn", 0.3994, 0.0441, 0.4998], ["O", 0.1889, 0.4469, 0.7264], ["N", 0.8971, 0.389, 0.9837], ["Zn", 0.7986, 0.7781, 0.5864], ["N", 0.0852, 0.9104, 0.6886], ["O", 0.5899, 0.2465, 0.6742], ["O", 0.9914, 0.6126, 0.6898], ["O", 0.456, 0.2221, 0.5005], ["Al", 0.6435, 0.9955, 0.8964], ["Zn", 0.2333, 0.3399, 0.619], ["O", 0.3761, 0.8759, 0.4021], ["Zn", 0.177, 0.9285, 0.5554], ["Zn", 0.0287, 0.0635, 0.7756], ["Zn", 0.2769, 0.661, 0.8493], ["Zn", 0.0008, 0.6304, 0.8886], ["N", 0.0897, 0.4147, 0.6355], ["O", 0.0783, 0.8887, 0.7762], ["O", 0.9549, 0.1386, 0.5672]]}, "definitions": "The barrier for holes is the channel's valence edge less the insulator's, and that for electrons is the insulator's conduction edge less the channel's. By our own rule, the glass's valence edge passes over one filled level for every 20 anions, which in oxides usually puts it 0.2 to 0.7 eV under the highest, and with nitrogen can put it further. Its conduction edge passes over up to as many empty levels that are spread over fewer than ten atoms.", "notes_on_the_results": {"why_null": "Most of this design's stacks have no gap, so charge can cross their interfaces and pin the line-up. The mean barriers are left null, as are those of each stack with no gap."}, "run_times": ["r²SCAN and HSE06 on the channel's crystal in our DFT code (8 atoms): 26 s on 16 vCPUs (Intel Xeon).", "melt, quench and vibrations of the glass with PET-MAD, 6 runs (137 atoms): 1,464 to 2,942 s each on 4 vCPUs (AMD EPYC, Intel Xeon).", "r²SCAN relaxation of the glass in our DFT code, 6 runs (137 atoms): 277 to 1,744 s each on 16 vCPUs (Intel Xeon).", "levels of the glass in our DFT code, once with HSE06 and twice with dielectric-dependent PBE0, 6 runs (137 atoms): 796 to 1,626 s each on 16 vCPUs (Intel Xeon).", "melt and quench of the insulator on the channel with PET-MAD, 10 runs (259 atoms): 1,018 to 1,546 s each on 16 vCPUs (AMD EPYC, Intel Xeon).", "r²SCAN relaxation of the stack in our DFT code, 10 runs (259 atoms): 207 to 738 s each on 16 vCPUs (AMD EPYC, Intel Xeon)."]}